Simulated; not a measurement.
{"formula": "SrPd3P", "space_group": "P4mm", "property": "orbital make-up of the electronic states", "method": {"name": "r²SCAN, with Löwdin's projections of the states", "program": "our DFT code", "known_error": "In our tests on 61 crystals, our DFT code and VASP agreed within 0.05 eV on a centre and 1 point on a share nine times in ten, but another choice of orbitals often changes a share by 10 to 60% of itself, and typically moves a centre by 0.1 eV, or by 0.3 for an early metal's d and 0.7 for a metal's p."}, "notes": ["Our DFT code projects the states on free atoms' orbitals, made orthogonal by Löwdin's method, and our own script averages over energy, so counts and shares are approximate.", "A shell's centre is the mean energy of the middle 80% of its filled states, over all its element's atoms, and its marks are the means around their 10% and 90% points. Its count includes its share of the bonds, so a formally empty shell has one too.", "Energies are from the Fermi level, and states are counted down to −12 eV, or −17 for P 3p. A shell may have gaps between its marks, so its centre is a mean and needn't be a level. Weight in a distant band can pull a mark far out, and the centre too.", "Densities of states are of both spins, and are converged to about 5%, except beside narrow peaks and in dips. Those at the Fermi level are averaged over about 0.1 eV, so beside a steep edge they take in its tail.", "The rest of the states lies in shells that aren't named, such as most elements' outer s, or in no orbital, as between the atoms. Most metals' empty p shells aren't projected on, so their neighbours' counts and shares take in part of that weight.", "The empty d shell of Sr is projected on for the shares, and not for the counts.", "The d shell of Sr is wide enough to take in part of the neighbours' states, so its weight at the Fermi level can be too high."], "values": {"filled_shells": {"Pd 4d": {"electrons_per_atom": 9.4, "centre_eV": -3.05, "lower_mark_eV": -4.9, "upper_mark_eV": -1.6}, "P 3p": {"electrons_per_atom": 3.8, "centre_eV": -4.43, "lower_mark_eV": -6.4, "upper_mark_eV": -0.7}}, "states_at_the_fermi_level_per_eV_per_atom": 0.36, "mean_states_per_eV_per_atom_in_ranges_from_the_fermi_level": {"−1.5 to 0 eV": 0.44, "−0.3 to 0 eV": 0.41, "0 to 0.3 eV": 0.33, "0 to 1.5 eV": 0.32}, "shares_at_the_fermi_level_percent": {"Pd 4d": 45, "P 3p": 26, "Sr 4d": 13, "the rest": 16}, "states_at_the_fermi_level_per_eV_per_atom_of_its_element": {"Sr 4d": 0.23, "Pd 4d": 0.27, "P 3p": 0.47}}, "structure": {"cell": {"a": 4.398, "c": 4.883}, "sites": [["Sr", "1a", 0, 0, 0], ["Pd", "1b", 0.5, 0.5, 0.147], ["Pd", "2c", 0.5, 0, 0.5025], ["P", "1b", 0.5, 0.5, 0.6774]], "relaxed_in": "r²SCAN", "starting_structure": "a calculated one from the Alexandria database"}, "ground_state": {"method": "r²SCAN", "program": "our DFT code", "energy_above_hull_meV_per_atom": 15, "magnetic_order": "none"}, "notes_on_the_results": {"notes": ["Within 1.5 eV of the Fermi level the density of states, per eV and atom and averaged over about 0.1 eV, is highest (0.72) at −1.10 eV. It stays above half of that from −1.28 to −0.73 eV. Within 1.5 eV of the Fermi level it is lowest (0.21) at −0.60 eV.", "The remaining notes are on the crystal's structure and ground state.", "The crystal lies 15 meV per atom above another structure of this formula, one from OQMD in space group I4_1md."]}, "run_times": {"this_property": ["Our DFT code, r²SCAN single point with density of states, 2 runs (5 atoms, 448 k-points, 3,150-point k-mesh for the density of states): 1.9 min each on 4 vCPUs (Intel Xeon).", "Of these, the runs added for the analysis of the shells (methods run: r²SCAN) used 7.6 vCPU-minutes.", "Of these, the runs added for the analysis of the Fermi level (methods run: r²SCAN) used 7.6 vCPU-minutes.", "A calculation may also rest on runs that weren't added for it."]}}